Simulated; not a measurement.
{"formula": "CoCrF6", "space_group": "P-1", "property": "band gap and magnetic moments under pressure", "method": {"name": "r²SCAN+U (U = 2.3 eV on Co and 1 eV on Cr), from cells of slightly less and more volume with the shape and atoms relaxed, at 0 K", "program": "dft", "known_error": "In our tests of r²SCAN on nine mostly stiff crystals without moments, the gap's dE/d ln V was on average 1.0 eV from the measured one and its dE/dP 7 meV per GPa, though a soft crystal's error per GPa can be many times that, and those tests say nothing of a magnet's slopes."}, "notes": ["The remaining notes are on the crystal's structure and ground state.", "In our tests on five chlorides and bromides, the gap in r²SCAN with a U was up to 1.5 eV too narrow. We have tested no fluoride, whose gap may be several eV too narrow.", "r²SCAN+U can choose the wrong magnetic order, or give one to a crystal that really has none.", "With a U, an order of the d orbitals can distort a crystal far more than it really does."], "caution": "Some of these results are doubtful; see the notes after them.", "values": {"gap_slope_with_pressure_meV_per_GPa": 3.4, "gap_slope_with_log_volume_eV": -0.13, "least_direct_gap_slope_with_log_volume_eV": 0.22, "log_moment_slope_with_log_volume": 0.0, "hydrostatic_bulk_modulus_GPa": 39.3}, "structure": {"cell": {"a": 4.873, "b": 4.903, "c": 5.255, "alpha": 62.89, "beta": 62.55, "gamma": 60.7}, "sites": [["Co", "1a", 0, 0, 0], ["Cr", "1h", 0.5, 0.5, 0.5], ["F", "2i", 0.1208, 0.3788, 0.7535], ["F", "2i", 0.2462, 0.8736, 0.257], ["F", "2i", 0.3872, 0.7489, 0.7462]], "relaxed_in": "r²SCAN+U (U = 2.3 eV on Co and 1 eV on Cr)", "starting_structure": "a calculated one, made by putting other elements into a structure from the Materials Project or the Crystallography Open Database and relaxing it with the learned potential PET-OMat"}, "ground_state": {"method": "r²SCAN+U", "program": "dft", "energy_above_hull_meV_per_atom": 0, "band_gap_eV": 0.99, "magnetic_order": "ferrimagnetic"}, "notes_on_the_results": {"notes": ["With 2% less and more volume (steps of 0.02 in ln V), and the shape and atoms relaxed, in the same magnetic order, the pressure changes by +0.84 and −0.73 GPa, which is a bulk modulus of 39.3 GPa. Each 1% of volume changes a by 0.51%, b by 0.52% and c by 0.13%, and the angles too.", "The r²SCAN+U gap changes by +2 meV when squeezed and by −3 meV when stretched, so dE/d ln V is −0.13 eV and dE/dP is 3.4 meV per GPa.", "The least direct gap changes by −5 meV when squeezed and by +4 meV when stretched, so its dE/d ln V is 0.22 eV and its dE/dP is −5.7 meV per GPa.", "The integral of the spin density's size, which is 0.83 μB per atom, changes by 0.00% when squeezed and by −0.01% when stretched, so d ln m/d ln V is 0.00. The net moment doesn't change.", "A slope of under 1 eV in the volume is within the method's error, so even its sign is unsure.", "The remaining notes are on the crystal's structure and ground state.", "The crystal's relaxation began in space group R-3 with 8 atoms in the primitive cell, and didn't keep that symmetry."]}, "run_times": {"this_property": ["r²SCAN+U relaxation in a fixed cell, 9 runs (8 atoms, 448 k-points, spin-polarised): from 15 s (1 step) to 49 s (5 steps) on 16 vCPUs (AMD EPYC), summing to 5.1 min.", "r²SCAN+U single point with band energies, 3 runs (8 atoms, 448 k-points, bands at 116 k-points, spin-polarised): 9 to 16 s each on 16 vCPUs (AMD EPYC), summing to 37 s.", "Together these used 91 vCPU-minutes."]}}